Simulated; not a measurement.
{"formula": "TiPt7Ge2", "space_group": "I4/mmm", "property": "relaxed structure and formation energy", "method": {"name": "r²SCAN", "program": "our DFT code", "known_error": "On alloys and other crystals with few anions or none in our tests, it missed measured formation enthalpies by 0.05 eV per atom and volumes by 1.5% on average. Its competing phases and elements may have used any of our builds. Put on one zero, their energies agreed within 0.13 meV per atom in nine of ten, but about one magnetic run in fifty ended in another state."}, "notes": ["A learned potential took the relaxation's first steps, and DFT finished it. No distortion of lower symmetry was looked for, except any that an order of spins or orbitals brings, so the crystal may be unstable against one.", "The values with spin–orbit coupling rest on a further run, with no atom moved. All the others leave it out. In our tests on six compounds, our DFT code and VASP differed by 0.01 eV per atom on average in the coupling's effect on the formation energy.", "The hull is built from a list of measured and predicted phases of these elements, in the same method. Most of those were relaxed by a learned potential and then loosely by DFT, which in a few left the potential's cell as it was.", "In our tests the cohesive energies of 22 transition metals missed by 0.4 eV per atom on average, and a compound carries its elements' errors in proportion.", "The states at the Fermi level are averaged over about 0.1 eV.", "A label such as Pt1 counts that element's sites, in the structure's order.", "The formation energy is relative to ω-Ti (lower in r²SCAN than its usual form), fcc Pt and diamond Ge.", "Our list of phases has no other structure of this formula, so none was compared."], "structure": {"cell": {"a": 3.976, "c": 20.233}, "sites": [["Ti", "2a", 0, 0, 0], ["Pt", "2b", 0, 0, 0.5], ["Pt", "4d", 0, 0.5, 0.25], ["Pt", "8g", 0, 0.5, 0.0951], ["Ge", "4e", 0, 0, 0.3269]], "relaxed_in": "r²SCAN", "before_relaxation": {"source": "a guess, made by putting other elements into another crystal's structure, and relaxing or resizing it with learned potentials", "space_group": "I4/mmm", "cell": {"a": 3.956, "c": 20.478}, "sites": [["Ti", "2a", 0, 0, 0], ["Pt", "2b", 0, 0, 0.5], ["Pt", "4d", 0, 0.5, 0.25], ["Pt", "8g", 0, 0.5, 0.0949], ["Ge", "4e", 0, 0, 0.3265]]}}, "values": {"formation_energy_eV_per_atom": -0.64, "energy_above_hull_meV_per_atom": 0, "cohesive_energy_eV_per_atom": 5.86, "band_gap_eV": 0.0, "states_at_fermi_level_per_eV_per_atom": 0.32, "unenhanced_sommerfeld_coefficient_mJ_per_K2_per_mol_of_atoms": 0.76, "density_g_per_cm3": 16.19, "volume_Å3_per_atom": 15.99, "magnetic_order": "none", "formation_energy_with_spin_orbit_eV_per_atom": -0.602, "band_gap_with_spin_orbit_eV": 0.0, "states_at_fermi_level_with_spin_orbit_per_eV_per_atom": 0.35, "dimensions_of_bonding": 3, "is_polar": false, "nearest_neighbours_Å": {"Pt–Ge": 2.52, "Pt–Pt": 2.77, "Ti–Pt": 2.77}, "neighbours": {"Ti": "12 Pt (8 at 2.77 and 4 at 2.81 Å) [cuboctahedron]", "Pt1": "8 Pt at 2.77 Å and 4 Ti at 2.81 Å [cuboctahedron]", "Pt2": "4 Ge at 2.52 Å and 6 Pt (4 at 2.81 and 2 at 3.13 Å)", "Pt3": "2 Ge at 2.54 Å, 2 Ti at 2.77 Å and 7 Pt (2 at 2.77, 4 at 2.81 and 1 at 3.13 Å)", "Ge": "8 Pt (4 at 2.52 and 4 at 2.54 Å) [cube]"}, "shortest_distances_of_other_pairs_Å": {"Ti–Ti": 3.98, "Ge–Ge": 3.98}, "lowest_mixture_of_other_formulas": [{"formula": "Pt2Ge", "space_group": "I4/mmm", "share_of_atoms": 0.6, "formation_energy_eV_per_atom": -0.428, "structure_is_by_analogy": true}, {"formula": "TiPt3", "space_group": "P6_3/mmc", "share_of_atoms": 0.4, "formation_energy_eV_per_atom": -0.919, "structure_is_from": "the Materials Project"}], "energy_above_that_mixture_meV_per_atom": -15}, "notes_on_the_results": {"notes": ["The relaxed crystal is itself among the listed phases, one built by analogy with a form of MgPt₇Ge₂.", "No lower state came from starting with parallel or opposed spins."]}, "run_times": {"relaxation_and_ground_state": ["The learned potential PET-MAD, first guess at the structure, which DFT may not use (10 atoms): 17 s on 4 vCPUs (AMD EPYC).", "Our DFT code, r²SCAN single point, 8 runs: from 7 s (10 atoms, 243 k-points, light settings) to 36 s (20 atoms, 100 k-points, spin-polarised, light settings) on 4 vCPUs (AMD EPYC), summing to 2.1 min.", "Our DFT code, r²SCAN single point, 2 runs (20 atoms, 100 k-points, spin-polarised, light settings): 16 to 18 s each on 16 vCPUs (AMD EPYC).", "Our DFT code, r²SCAN relaxation, 2 runs (10 atoms): 9 s (256 k-points, 5 steps) and 10 s (675 k-points, 4 steps) on 16 vCPUs (AMD EPYC).", "Our DFT code, r²SCAN single point with band energies (10 atoms, 288 k-points, bands at 157 k-points): 13 s on 16 vCPUs (AMD EPYC).", "Our DFT code, r²SCAN single point with density of states (10 atoms, 144 k-points, 1,152-point k-mesh for the density of states): 22 s on 4 vCPUs (AMD EPYC).", "Our DFT code, r²SCAN+SOC single point with density of states (10 atoms, 144 k-points, 1,152-point k-mesh for the density of states): 27 s on 16 vCPUs (AMD EPYC).", "Together these used 36 vCPU-minutes."]}}